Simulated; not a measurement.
{"step": "CH2NH2* → CH2* + NH2*", "face": "β-Mo₂N(001)", "about": "Part of a network of reactions for the thermal atomic layer deposition of Mo2N on itself. The slab was cut from the crystal at rev-vdW-DF2's lattice (a = 4.244, c = 7.987 Å), and is 10.3 Å thick, with its lowest 67% of atoms held and Mo and N outermost. In rev-vdW-DF2 it had the lowest surface energy of 12 endings with the film's own formula, of 8 low-index faces that aren't polar, each in its smallest cell. In rev-vdW-DF2's tests of this slab with Cl, CO and an adatom, a finer k-mesh than the energies' moved an energy of adsorption by up to 0.03 eV (1.3%), a wider cell (where the site was the same) by 0.01 eV (0.4%), and more held layers by 0.01 eV (0.6%), where the percentages are of those energies' mean size. In rev-vdW-DF2 3.5% of the bulk crystal's phonon modes are imaginary, down to 125i cm⁻¹, so it may distort, though this slab didn't. By that functional's static energies this ending would take up more N wherever the film is stable, so a lone fragment here binds to a face that would probably be partly covered. Vibrations are taken on a rigid slab, so by the reduced mass the stretch of a bond to one of its N, other than H's, can be a quarter or more too low. The film is taken to be this form of the crystal, though it may grow in another, or be amorphous.", "method": "Plane-wave PAW DFT in our DFT code. rev-vdW-DF2 made the structures and vibrations, from starts that learned potentials proposed, and r²SCAN+rVV10, optB88-vdW and RPBE are single points on those structures. optB88-vdW is close kin to rev-vdW-DF2, so their agreement shows little, and RPBE has no dispersion, so it binds large fragments too weakly. A star marks what is adsorbed. Each fragment is alone in its cell on a clean face, where a film that grows is crowded and rough. Energies are electronic, with no zero-point energy unless they say so. The slab is Mo72N36, with its lowest 72 atoms held, in a cell of 1.08 nm² by 25 Å, with a dipole correction. Its k-mesh is 2×2 shifted for structures and 3×3 shifted for energies, which are extrapolated from a Gaussian smearing of 0.2 eV. Each energy had a search for lower electronic states. rev-vdW-DF2's also tested for a magnet, and the other methods have spin only where it found one. Wavenumbers are with the slab held still, so by the reduced mass the stretch of a bond to one of its atoms is too low, by up to about half where that atom is much the lighter. Reactants and products are each at their lowest found, and apart, from runs that aren't among those timed here. Atoms count as bonded within 1.22 times the sum of their covalent radii plus 0.1 Å, and hollows of different stacking aren't told apart.", "search": "The learned potential PET-MAD began 18 scans and 40 guesses with the bonds half made, and refined the lowest, which it also tried at 24 other places. Another learned potential climbed from 32 copies of the lowest tops. DFT tried 3 of the lowest paths, and a lower one may exist. Moves between sites and conformers are taken to be faster than the step. One calculator jumped between all these structures, which is the likely cause of any warning on its trajectory's energy.", "known_errors": ["Against 15 barriers of small molecules on Ru, Rh, Ir and NiAl, derived from measurements (three are those of functionals that match molecular beams, one of them RPBE), the mean absolute error was 0.41 eV (46% of the mean size) in rev-vdW-DF2, 0.50 (55%) in r²SCAN+rVV10, 0.35 (39%) in optB88-vdW and 0.16 (18%) in RPBE. On average rev-vdW-DF2 put the 7 from the gas 0.56 eV (77%) too low, the 5 splittings on the surface 0.29 eV (31%) too low and the 3 recombinations 0.28 eV (22%) too high. In rev-vdW-DF2, 29 differences between them of over 0.2 eV (0.87 on average) were 58% off, and 86% had the right sign. So rev-vdW-DF2 missed our pass mark (0.2 eV and 25%, with differences under 50% off and 85% right in sign). RPBE met it. Trends between faces are barely tested. No measured case had a halogen, a precursor or a large ligand, or was on Mo or a silicide.", "A random 162 steps were searched again on PET-MAD alone, about three times as hard and from another seed. In rev-vdW-DF2 its top was over 0.1 eV lower (about 14% of a typical barrier) in 24, and that much higher in 11. Only 10 of the lower ones were converged saddles that lead to the products, and those were at most 0.5 eV lower.", "As a test of the program alone, VASP made r²SCAN+rVV10 single points on the same structures for 1099 steps of smaller fragments without spin. Its barriers differed from our DFT code's by a mean 0.004 eV (0.6% of their mean size), and by at most 0.03."], "outcome": "The top is a saddle that was converged on DFT's forces, with a negative curvature along its mode. DFT relaxations from its two sides gave the structures before and after it. Those could stop at 0.05 eV/Å, so either may be a shelf and no true minimum.", "top_above_the_reactants_eV": {"rev-vdW-DF2": 1.16, "r²SCAN+rVV10": 1.27, "optB88-vdW": 1.2, "RPBE": 1.27, "range": "0.11 eV, 9% of their mean size (0.11 eV without RPBE)"}, "reaction_energy_eV": {"rev-vdW-DF2": -0.57, "r²SCAN+rVV10": -0.6, "optB88-vdW": -0.49, "RPBE": -0.36, "range": "0.24 eV, 48% of their mean size (0.11 eV without RPBE)", "signs": "agree"}, "rates": {"about": "By transition-state theory, at kT/h over the highest in free energy of the top and the two sides, with no tunnelling, diffusion or count of equivalent paths. Where two fragments meet, a constant is per site, and is to be multiplied by both coverages. The adsorbate's atoms vibrate harmonically on a rigid slab, with imaginary modes and those under 50 cm⁻¹ raised to that, which understates the entropy of what is loosely bound.", "°C": [200, 300, 400], "forward": {"rev-vdW-DF2_zero_point_change_to_the_top_eV": -0.16, "rev-vdW-DF2_prefactor_over_the_top_at_300_°C_per_s": "6.8e+12", "log10_rate_constant_per_s": {"rev-vdW-DF2": [2.1, 4.1, 5.5], "r²SCAN+rVV10": [0.9, 3.1, 4.6], "optB88-vdW": [1.7, 3.7, 5.1], "RPBE": [0.9, 3.1, 4.6], "range": [1.2, 1.0, 0.9], "range_without_RPBE": [1.2, 1.0, 0.9]}}, "backward": {"rev-vdW-DF2_zero_point_change_to_the_top_eV": 0.02, "rev-vdW-DF2_prefactor_over_the_top_at_300_°C_per_s": "1.2e+13", "log10_rate_constant_per_s": {"rev-vdW-DF2": [-5.6, -2.3, 0.0], "r²SCAN+rVV10": [-7.1, -3.6, -1.1], "optB88-vdW": [-5.2, -2.0, 0.3], "RPBE": [-4.5, -1.4, 0.8], "range": [2.6, 2.2, 1.9], "range_without_RPBE": [1.9, 1.6, 1.4]}}}, "in_rev-vdW-DF2": {"apart": {"CH2NH2*": "C to 1 Mo; N to 1 Mo", "CH2*": "C to 4 Mo; H to 1 Mo", "NH2*": "N to 2 Mo"}, "along_the_path": {"before": {"eV_against_the_top_on_the_structures_mesh": -0.8, "parting_C1–N4_Å": 1.46, "bonded": "C to 2 Mo; N to 1 Mo"}, "top": {"eV_against_the_top_on_the_structures_mesh": 0.0, "parting_C1–N4_Å": 1.98, "bonded": "C to 2 Mo; H to 1 Mo; N to 1 Mo"}, "after": {"eV_against_the_top_on_the_structures_mesh": -1.59, "parting_C1–N4_Å": 3.48, "bonded": "C to 4 Mo; H to 1 Mo; N to 2 Mo"}}, "at_the_top": {"bonds_to_the_slab_Å": {"C1–Mo(s)": [2.23, 2.23], "H2–Mo(s)": [2.12], "N4–Mo(s)": [2.1]}, "own_bonds_Å": {"C1–H2": 1.15, "C1–H3": 1.1, "N4–H5": 1.02, "N4–H6": 1.02}, "bader_charge_e": -0.71, "bader_charges_e": {"C1": -0.44, "H2": -0.01, "H3": 0.03, "N4": -1.01, "H5": 0.36, "H6": 0.36}, "work_function_eV": {"clean": 4.15, "with_it": 3.66}, "d_band_centre_of_the_bonded_atoms_when_clean_eV": -0.3, "largest_move_of_a_slab_atom_Å": 0.18, "wavenumbers_cm-1": "509i 142 176 232 411 457 526 562 577 666 836 911 1300 1474 2456 2973 3377 3498", "structure_Å": "C1 0.00 0.00 1.22; H2 -0.81 -0.63 1.74; H3 0.18 0.85 1.90; N4 1.46 -1.13 1.94; H5 2.01 -0.53 2.57; H6 1.07 -1.93 2.43; Mo(s) -1.35 -0.95 -0.28; Mo(s) 1.48 -0.95 -0.15"}}, "doubts": ["Some of these results are doubtful; see the notes after them."], "notes_on_the_results": {"doubts": ["CH2NH2* had the program's warning on its electronic state: density in vacuum.", "The top had the program's warning on its electronic state: density in vacuum."]}, "run_times": ["a search for a fragment's poses with the learned potential PET-MAD (114 atoms): 340 s on 16 vCPUs (Intel Xeon).", "a search for a step's saddles with the learned potential PET-MAD (114 atoms): 1,865 s on 16 vCPUs (Intel Xeon).", "rev-vdW-DF2 search for a saddle and its ends in our DFT code, with the learned potential PET-MAD choosing the steps, 2 runs (114 atoms): 1,193 to 1,856 s each on 16 vCPUs (AMD EPYC, Intel Xeon).", "rev-vdW-DF2 relaxation of a slab in our DFT code (108 atoms): 56 s on 16 vCPUs (AMD EPYC).", "rev-vdW-DF2 single point on a slab in our DFT code, with a search for lower electronic states, 3 runs (108 to 114 atoms): 35 to 473 s each on 16 vCPUs (AMD EPYC, Intel Xeon).", "r²SCAN+rVV10 single point on a slab in our DFT code, with a search for lower electronic states, 2 runs (108 to 114 atoms): 298 to 332 s each on 16 vCPUs (Intel Xeon).", "optB88-vdW single point on a slab in our DFT code, with a search for lower electronic states, 2 runs (108 to 114 atoms): 201 to 247 s each on 16 vCPUs (Intel Xeon).", "RPBE single point on a slab in our DFT code, with a search for lower electronic states, 2 runs (108 to 114 atoms): 180 to 238 s each on 16 vCPUs (Intel Xeon).", "searches for saddles and their ends with a learned potential, and not DFT (114 atoms): 22 s on one shared H100.", "rev-vdW-DF2 force constants of an adsorbate by finite differences in our DFT code (114 atoms): 732 s on 16 vCPUs (AMD EPYC)."]}